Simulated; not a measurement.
{"formula": "ZrBr2", "space_group": "R3m", "property": "spin–orbit splittings at the band edges", "method": {"name": "r²SCAN with spin–orbit coupling", "program": "dft", "known_error": "In our tests on 11 semiconductors with no atom heavier than tellurium, r²SCAN's split-off energies were typically 5% under the measured ones (in Carrier and Wei, arXiv:cond-mat/0403409), while its gaps are usually too narrow, and its spin splittings have had only one test against measurement (Sakano et al., arXiv:1205.3005)."}, "notes": ["The bands, and so the gap, were made self-consistent with spin–orbit coupling, with no atom moved.", "Coordinates of k are in the reciprocal axes of the conventional cell."], "caution": "The crystal's structure or ground state is in some doubt; see the notes after the results.", "values": {"r²SCAN_gap_without_the_coupling_eV": 0.82, "r²SCAN_gap_with_the_coupling_eV": 0.78, "valence_top_at": "near k = (0.33, 0.34, 0.18)", "conduction_bottom_at": "near k = (0.13, 0.13, 0)", "valence_spin_splitting_meV": 73, "conduction_spin_splitting_meV": 7}, "structure": {"cell": {"a": 3.537, "c": 20.646}, "sites": [["Zr", "3a", 0, 0, 0], ["Br", "3a", 0, 0, 0.2448], ["Br", "3a", 0, 0, 0.4219]], "relaxed_in": "r²SCAN+rVV10", "starting_structure": "a calculated one from the Alexandria database"}, "ground_state": {"method": "r²SCAN+rVV10", "program": "dft", "energy_above_hull_meV_per_atom": 0, "magnetic_order": "none"}, "notes_on_the_results": {"notes": ["Without the coupling, neither edge is a threefold level that lies clear of the other bands, so no split-off energy is given.", "Spins at the valence edge: the band's two branches lie 73 meV apart. The edge is a valley away from the k-points at which time reversal makes them meet, so it has no linear coefficient.", "Spins at the conduction edge: the band's two branches lie 7.2 meV apart. The edge is a valley away from the k-points at which time reversal makes them meet, so it has no linear coefficient.", "The remaining notes are on the crystal's structure and ground state.", "At its size, the gap in r²SCAN+rVV10 is typically 20 to 40% too narrow, by our tests, and can be under half the real one."]}, "run_times": {"this_property": ["r²SCAN single point, 2 runs (3 atoms): 5 s (196 k-points) and 7 s (578 k-points) on 4 vCPUs (Intel Xeon).", "r²SCAN single point with band energies, 2 runs (3 atoms, 432 k-points): 9 s (bands at 182 k-points) and 9 s (bands at 38 k-points) on 4 vCPUs (Intel Xeon).", "r²SCAN+SOC single point with band energies (3 atoms, 242 k-points, with a search for the band edges over many further k-points): 19 s on 4 vCPUs (Intel Xeon).", "Together these used 3.3 vCPU-minutes."]}}